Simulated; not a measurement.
{"title": "NH₃(g) → NH₂* + H*, at an adatom and the nearest rest atom (bare Ge and bare Ge) on Ge(111)-2×2 with adatoms", "sort": "dissociative adsorption", "process": "epitaxy on Ge from the vapour, or its doping, pretreatment or contamination", "equation": "NH₃(g) → NH₂* + H*", "surface": "Ge(111)-2×2 with adatoms: one adatom over a second-layer atom (the T4 site) and one rest atom in each 2×2 unit, as a model of the clean face's larger reconstruction. It is clean. The site is an adatom and the nearest rest atom (Ge and Ge), which are bare. In the equation, * marks a group on the surface.", "molecules": ["ammonia"], "series": [{"series": "dissociative adsorption, as the reaction changes (crystal: Ge; face: (111)-2×2 with adatoms; cover of the other sites: none; at an adatom and the nearest rest atom (bare Ge and bare Ge))", "what_changes": "the reaction", "here": "NH₃(g) → NH₂* + H*"}, {"series": "dissociative adsorption, as the crystal changes (reaction: NH₃(g) → NH₂* + H*; face: (111)-2×2 with adatoms; cover of the other sites: none; site: an adatom and the nearest rest atom)", "what_changes": "the crystal", "here": "Ge, at an adatom and the nearest rest atom (bare Ge and bare Ge)"}, {"series": "dissociative adsorption, as the face changes (reaction: NH₃(g) → NH₂* + H*; crystal: Ge; cover of the other sites: none)", "what_changes": "the face", "here": "(111)-2×2 with adatoms, at an adatom and the nearest rest atom (bare Ge and bare Ge)"}], "method": {"slab": "The slab has 8 atomic layers, and was built at the bulk's r²SCAN+rVV10 lattice constants. Its lowest two layers are held, as is the underside's ending of H. The top's reconstruction and cover were chosen, and weren't tested against others. For this record DFT relaxed all but the 36 held atoms of the slab's 111 (Ge₉₉H₁₂), in a periodic cell of 13.86 by 13.86 Å at 60° (1.66 nm²) that is 27.5 Å high.", "dft": "Plane-wave PAW DFT in our DFT code, with a cutoff of 510 eV (around which the plane waves fade out), a 2×2 mesh of k-points shifted from Γ by 0.5 and 0.5 of a step, Gaussian smearing of 0.02 eV and a dipole correction. Each gas is one molecule in a box, at the same cutoff. Structures were converged on r²SCAN+rVV10's own forces, to 0.03 eV/Å unless a doubt says otherwise, by our optimiser, in which a learned potential only chooses the next point. Each energy is then a single point with a search for lower electronic states, magnetic ones included. The values in HSE06-D3(BJ), rev-vdW-DF2 and RPBE are such single points on r²SCAN+rVV10's structures, and not those methods' own minima or saddles. RPBE has no dispersion term, so can put a state that dispersion binds, as it does a large adsorbed molecule, far too high.", "search": "Paths were searched with the potential PET-MAD (PET-MAD-S 1.6, learned from r²SCAN without spin), with D3(BJ) added. From 4 choices of reacting atoms it relaxed 96 poses with the bonds half made, tried to climb from 4 of them to saddles, and drove the bonds from 10 other starts, and found 6 paths, repeats included. The choices were of these sorts: NH₂ goes to the Ge adatom and H to the Ge rest atom; NH₂ goes to the Ge rest atom and H to the Ge adatom. 2 of the lowest paths were then tried in DFT. The record gives one that runs downhill from the gas if there is one, and otherwise the lowest, preferring those without side reactions. Each saddle has a negative curvature in DFT, and was followed down on both sides. A lower path, or another reaction altogether, may exist. Any barrier between the gas and the path's start wasn't searched for in DFT.", "zero_point_terms": "They are harmonic, from the vibrations of 15 atoms at and around the reacting bonds, with all the others held. Each is for r²SCAN+rVV10's own states, and needn't suit a method whose value is between others.", "warnings": "The optimiser's points go through the program's interface for dynamics, which can warn of a trajectory's energy whenever the search jumps to an unrelated structure. A real change of electronic state at a given structure shows against its single point, and is then listed as a doubt."}, "known_errors": ["This sort of step missed our check against measurements. Against 3 measured activation energies of hydrides' and HCl's sticking on Si(001) and Ge(001), with zero-point terms added and the lowest of our mechanisms for each, r²SCAN+rVV10 was off by 0.33 eV on average (98% of their mean size), and too low in each. On the same structures the error was 0.26 eV (77%) in HSE06-D3(BJ), 0.21 eV (62%) in rev-vdW-DF2, 0.19 eV (57%) in RPBE. An apparent activation energy of sticking is only a rough measure of the saddle's energy from the gas.", "In 94 random steps of this kind, a second search with two to four times the tries found a path more than 0.1 eV lower, or one with no barrier, in 6, where barriers averaged 1.0 eV. Six slower ones hadn't ended, and neither search can find a mechanism that wasn't among its routes.", "On our structures, mostly of non-metals, VASP's single points repeated 133 of r²SCAN+rVV10's barriers to 0.008 eV on average (1% of their mean size), and 159 reaction energies to 0.012 eV (1%). A finer k-mesh moved such values by under 0.01 eV on average (under 1%), and by 0.17 eV at most.", "Energies are electronic ones, extrapolated to no smearing, with no zero-point, thermal or entropy terms and no spin–orbit coupling. They hold for this slab and coverage, and the slab's size wasn't varied for this case."], "reacting_bonds": {"site_and_mechanism": "NH₂ goes to the Ge adatom and H to the Ge rest atom", "bonds_to_form": ["N112–Ge110", "H113–Ge3"], "bonds_to_break": ["N112–H113"], "bonds_free_to_break_or_stay": ["Ge110–Ge4"]}, "outcome": "One saddle was found on the path.", "values": [{"quantity": "barrier", "definition": "The energy of the saddle less that of the path's start.", "eV": {"r²SCAN+rVV10": 0.81, "HSE06-D3(BJ)": 0.95, "rev-vdW-DF2": 0.88, "RPBE": 1.02}, "agreement": "The slab's 3 methods with dispersion span 0.14 eV, or 17% of r²SCAN+rVV10's value.", "zero_point_term_to_add_eV": {"r²SCAN+rVV10": -0.16}}, {"quantity": "saddle's energy from the gas", "definition": "The energy of the saddle less that of the reactants apart. It's negative where the saddle lies below the gas's level.", "eV": {"r²SCAN+rVV10": 0.36, "HSE06-D3(BJ)": 0.48, "rev-vdW-DF2": 0.5, "RPBE": 0.9}, "agreement": "The slab's 3 methods with dispersion agree on the sign, and span 0.14 eV, or 39% of r²SCAN+rVV10's value. RPBE, without dispersion, has the same sign as r²SCAN+rVV10.", "zero_point_term_to_add_eV": {"r²SCAN+rVV10": -0.08}}, {"quantity": "reverse barrier", "definition": "The energy of the saddle less that of the path's end.", "eV": {"r²SCAN+rVV10": 0.88, "HSE06-D3(BJ)": 1.01, "rev-vdW-DF2": 0.68, "RPBE": 0.88}, "agreement": "The slab's 3 methods with dispersion span 0.33 eV, or 37% of r²SCAN+rVV10's value.", "zero_point_term_to_add_eV": {"r²SCAN+rVV10": -0.04}}, {"quantity": "adsorption energy", "definition": "The energy of the path's start less that of the reactants apart. It's negative where the gas binds, before it reacts. Only places near the reacting sites were searched.", "eV": {"r²SCAN+rVV10": -0.45, "HSE06-D3(BJ)": -0.47, "rev-vdW-DF2": -0.38, "RPBE": -0.12}, "agreement": "The slab's 3 methods with dispersion agree on the sign, and span 0.09 eV, or 20% of r²SCAN+rVV10's value. RPBE, without dispersion, has the same sign as r²SCAN+rVV10.", "zero_point_term_to_add_eV": {"r²SCAN+rVV10": 0.09}}, {"quantity": "reaction energy", "definition": "The energy of the path's end less that of the reactants apart. It's negative where the step releases energy. The product is the minimum in which this path ends, and may not be the lowest.", "eV": {"r²SCAN+rVV10": -0.52, "HSE06-D3(BJ)": -0.52, "rev-vdW-DF2": -0.17, "RPBE": 0.02}, "agreement": "The slab's 3 methods with dispersion agree on the sign, and span 0.35 eV, or 67% of r²SCAN+rVV10's value.", "zero_point_term_to_add_eV": {"r²SCAN+rVV10": -0.04}}], "rate_constants": {"about": "log₁₀ of rates in s⁻¹ over one saddle at one site, by harmonic transition-state theory. Each takes its method's energies, and r²SCAN+rVV10's quantum vibrations of the atoms that the zero-point terms cover, with those under 50 cm⁻¹ raised to that. The spread is that of the methods with dispersion. It isn't the whole error, since tunnelling, other paths, anharmonic motion and the other atoms' entropy are left out. None is given where a barrier is too low for the theory, or from a molecule that the method binds by under 3kT. They haven't been checked against measurements, and aren't rates of growth or etching.", "tables": [{"of": "From the gas over the saddle. It's for a free site and an ideal gas at 1 Torr, and holds while adsorbed molecules mostly desorb again. None is given where they would mostly fill the site.", "rates": [{"celsius": 300, "log10_per_second": {"r²SCAN+rVV10": -0.4, "HSE06-D3(BJ)": -1.5, "rev-vdW-DF2": -1.7, "RPBE": -5.2}, "spread_in_decades": 1.3}, {"celsius": 400, "log10_per_second": {"r²SCAN+rVV10": 0.0, "HSE06-D3(BJ)": -1.0, "rev-vdW-DF2": -1.1, "RPBE": -4.1}, "spread_in_decades": 1.1}, {"celsius": 500, "log10_per_second": {"r²SCAN+rVV10": 0.3, "HSE06-D3(BJ)": -0.5, "rev-vdW-DF2": -0.7, "RPBE": -3.3}, "spread_in_decades": 1.0}]}, {"of": "From the path's start over the saddle. The molecule can desorb instead, so this doesn't rank gases by how readily they react.", "rates": [{"celsius": 300, "log10_per_second": {"r²SCAN+rVV10": 5.9, "HSE06-D3(BJ)": 4.7, "rev-vdW-DF2": 5.3, "RPBE": null}, "spread_in_decades": 1.2}, {"celsius": 400, "log10_per_second": {"r²SCAN+rVV10": 6.8, "HSE06-D3(BJ)": 5.7, "rev-vdW-DF2": 6.2, "RPBE": null}, "spread_in_decades": 1.1}, {"celsius": 500, "log10_per_second": {"r²SCAN+rVV10": 7.4, "HSE06-D3(BJ)": 6.5, "rev-vdW-DF2": 6.9, "RPBE": null}, "spread_in_decades": 0.9}]}, {"of": "Backwards from the path's end over the saddle.", "rates": [{"celsius": 300, "log10_per_second": {"r²SCAN+rVV10": 5.1, "HSE06-D3(BJ)": 4.0, "rev-vdW-DF2": 6.9, "RPBE": 5.1}, "spread_in_decades": 2.9}, {"celsius": 400, "log10_per_second": {"r²SCAN+rVV10": 6.2, "HSE06-D3(BJ)": 5.3, "rev-vdW-DF2": 7.8, "RPBE": 6.2}, "spread_in_decades": 2.5}, {"celsius": 500, "log10_per_second": {"r²SCAN+rVV10": 7.1, "HSE06-D3(BJ)": 6.2, "rev-vdW-DF2": 8.4, "RPBE": 7.0}, "spread_in_decades": 2.2}]}]}, "states": {"about": "All of these are r²SCAN+rVV10's, unless a key names another method. An atom's number is its place in the cell, and a bonded neighbour is any atom within about 1.3 times the sum of the covalent radii, which at a saddle can be a mere contact. Energies count from the surface before the step, with any arriving gas far away. An imaginary wavenumber is from DFT's curvature along a direction that the optimiser's model gave, so its size is a lower limit. Stiff vibrations are the harmonic ones above 1300 cm⁻¹, of the atoms around the reacting bonds alone. Bader's charges are left out where their basins were doubtful, and on a slab with covalent bonds between like atoms, where their signs can mislead. Löwdin's are on another scale, and are too positive by the electrons that their orbitals miss, as their mean shows. A slab's gap and edges are those of the whole thin slab at its k-points, surface states and underside included, so they aren't the material's own. Those points omit Γ, so they can overstate even the slab's gap, and serve only to compare states. Where a molecule has no bound empty level, its LUMO is a state of its box. The dipole is the whole cell's, and is positive where its positive end is on top.", "in_order": [{"state": "the surface before the step", "is": "a minimum", "lengths_Å": {"Ge110–Ge4": 2.63}, "bonded_neighbours_Å": {"Ge3": "Ge14 2.48, Ge17 2.48, Ge15 2.48", "Ge4": "Ge16 2.49, Ge13 2.50, Ge18 2.50, Ge110 2.63", "Ge110": "Ge16 2.59, Ge2 2.62, Ge4 2.63, Ge6 2.63"}, "loewdin_charges_e": {"Ge3": -0.09, "Ge4": 0.03, "Ge110": 0.11, "mean of all atoms": 0.03}, "gap_eV": {"r²SCAN+rVV10": 0.6, "HSE06-D3(BJ)": 0.87}, "band_edges_from_the_vacuum_eV": {"r²SCAN+rVV10": {"highest_filled": -4.81, "lowest_empty": -4.21}, "HSE06-D3(BJ)": {"highest_filled": -4.88, "lowest_empty": -4.0}}, "dipole_e_Å": -0.27}, {"state": "the arriving gas", "is": "a molecule of NH₃", "lengths_Å": {"N112–H113": 1.01}, "stiff_vibrations_per_cm": [1670, 1671, 3473, 3592, 3595], "bonded_neighbours_Å": {"N112": "H113 1.01, H114 1.01, H115 1.01", "H113": "N112 1.01"}, "loewdin_charges_e": {"N112": -0.82, "H113": 0.33, "mean of all atoms": 0.04}, "homo_lumo_gap_eV": {"r²SCAN+rVV10": 6.23, "HSE06-D3(BJ)": 6.76}}, {"state": "the path's start", "is": "a minimum", "energy_eV": -0.45, "lengths_Å": {"N112–Ge110": 2.36, "H113–Ge3": 3.01, "N112–H113": 1.02, "Ge110–Ge4": 2.82}, "stiff_vibrations_per_cm": [1636, 1647, 3387, 3531, 3587], "bonded_neighbours_Å": {"Ge3": "Ge15 2.48, Ge14 2.48, Ge17 2.48", "Ge4": "Ge16 2.47, Ge13 2.50, Ge18 2.50, Ge110 2.82", "Ge110": "N112 2.36, Ge2 2.59, Ge6 2.59, Ge16 2.71, Ge4 2.82", "N112": "H115 1.01, H114 1.01, H113 1.02, Ge110 2.36", "H113": "N112 1.02"}, "loewdin_charges_e": {"Ge3": -0.18, "Ge4": 0.04, "Ge110": 0.16, "N112": -0.67, "H113": 0.34, "mean of all atoms": 0.03}, "gap_eV": {"r²SCAN+rVV10": 0.57, "HSE06-D3(BJ)": 0.84}, "dipole_e_Å": 0.4}, {"state": "the saddle", "is": "a saddle", "energy_eV": 0.36, "lengths_Å": {"N112–Ge110": 1.97, "H113–Ge3": 1.7, "N112–H113": 1.53, "Ge110–Ge4": 3.44}, "angles_deg": {"H113–N112–Ge110": 118, "Ge4–Ge110–N112": 178, "N112–H113–Ge3": 154}, "imaginary_wavenumber_per_cm": 957, "stiff_vibrations_per_cm": [1537, 3442, 3542], "bonded_neighbours_Å": {"Ge3": "H113 1.70, Ge14 2.43, Ge17 2.44, Ge15 2.44", "Ge4": "Ge16 2.45, Ge13 2.49, Ge18 2.49", "Ge110": "N112 1.97, Ge2 2.59, Ge6 2.59, Ge16 2.96", "N112": "H114 1.02, H115 1.02, Ge110 1.97", "H113": "Ge3 1.70"}, "loewdin_charges_e": {"Ge3": -0.04, "Ge4": -0.03, "Ge110": 0.29, "N112": -0.7, "H113": 0.1, "mean of all atoms": 0.03}, "gap_eV": {"r²SCAN+rVV10": 0.53, "HSE06-D3(BJ)": 0.78}, "dipole_e_Å": 0.1}, {"state": "the path's end", "is": "a minimum", "energy_eV": -0.52, "lengths_Å": {"N112–Ge110": 1.85, "H113–Ge3": 1.54, "N112–H113": 4.64, "Ge110–Ge4": 2.67}, "stiff_vibrations_per_cm": [1545, 2049, 3489, 3589], "bonded_neighbours_Å": {"Ge3": "H113 1.54, Ge15 2.43, Ge14 2.43, Ge17 2.43", "Ge4": "Ge16 2.47, Ge13 2.51, Ge18 2.52, Ge110 2.67", "Ge110": "N112 1.85, Ge6 2.59, Ge2 2.59, Ge4 2.67, Ge16 2.89", "N112": "H115 1.01, H114 1.01, Ge110 1.85", "H113": "Ge3 1.54"}, "loewdin_charges_e": {"Ge3": 0.1, "Ge4": -0.04, "Ge110": 0.45, "N112": -0.8, "H113": -0.02, "mean of all atoms": 0.03}, "gap_eV": {"r²SCAN+rVV10": 0.53, "HSE06-D3(BJ)": 0.79}, "dipole_e_Å": 0.0}]}, "structures": {"about": "Positions in Å of the reacting groups and the atoms that hold them, with the vacuum along +z. The slab is periodic in its plane, so two bonded atoms may be printed a cell apart. The minima and saddles are r²SCAN+rVV10's.", "the path's start": "Ge2 9.28 0.13 18.05; Ge3 5.78 2.00 18.72; Ge4 12.57 2.00 18.00; Ge6 9.27 3.88 18.05; Ge13 13.77 -0.14 17.51; Ge14 6.84 0.14 17.48; Ge15 3.62 2.01 17.51; Ge16 10.38 2.01 16.86; Ge17 6.84 3.87 17.48; Ge18 13.77 4.15 17.51; Ge110 10.22 2.01 19.56; N112 8.73 2.01 21.38; H113 7.81 2.00 20.93; H114 8.79 2.83 21.97; H115 8.80 1.18 21.97", "the saddle": "Ge2 9.26 0.13 18.09; Ge3 5.80 2.00 18.34; Ge4 12.62 2.00 18.16; Ge6 9.25 3.88 18.09; Ge13 13.76 -0.11 17.51; Ge14 6.88 0.05 17.38; Ge15 3.51 2.01 17.50; Ge16 10.46 2.01 17.01; Ge17 6.88 3.96 17.38; Ge18 13.76 4.12 17.51; Ge110 9.61 2.01 19.84; N112 7.85 2.01 20.73; H113 6.61 2.00 19.84; H114 7.70 2.83 21.31; H115 7.70 1.19 21.31", "the path's end": "Ge2 9.37 0.19 18.12; Ge3 5.77 2.00 18.21; Ge4 12.49 2.00 18.14; Ge6 9.37 3.82 18.12; Ge13 13.72 -0.10 17.53; Ge14 6.96 0.02 17.47; Ge15 3.46 2.01 17.44; Ge16 10.41 2.01 16.81; Ge17 6.95 3.99 17.47; Ge18 13.72 4.11 17.53; Ge110 10.32 2.01 19.70; N112 10.04 2.01 21.52; H113 5.75 2.00 19.75; H114 10.39 2.84 21.99; H115 10.40 1.19 22.00"}, "run_times": ["relaxations with the learned potential PET-MAD and D3(BJ) (111 atoms): 57 s on 8 vCPUs (AMD EPYC).", "search for the step's paths with the learned potential PET-MAD and D3(BJ) (115 atoms): 2,040 s on 16 vCPUs (AMD EPYC).", "r²SCAN+rVV10 relaxation in our DFT code, with the learned potential PET-MAD choosing the steps, 2 runs (111 to 115 atoms): 116 to 161 s each on 16 vCPUs (AMD EPYC, Intel Xeon).", "r²SCAN+rVV10 single point in our DFT code, with a search for lower electronic states, 5 runs (111 to 115 atoms): 327 to 1,861 s each on 16 vCPUs (AMD EPYC, Intel Xeon).", "r²SCAN+rVV10 relaxation of a molecule in our DFT code, with the learned potential PET-MAD choosing the steps (4 atoms): 12 s on 8 vCPUs (AMD EPYC).", "r²SCAN+rVV10 single point of a molecule in our DFT code, with a search for lower electronic states (4 atoms): 13 s on 8 vCPUs (AMD EPYC).", "r²SCAN+rVV10 search for saddles and their ends in our DFT code, with the learned potential PET-MAD choosing the steps (115 atoms): 1,928 s on 16 vCPUs (AMD EPYC).", "r²SCAN+rVV10 relaxation in our DFT code, with the learned potential PET-MAD choosing the steps (115 atoms): 771 s on 32 vCPUs (Intel Xeon).", "r²SCAN+rVV10 single point in our DFT code, with a search for lower electronic states (115 atoms): 1,154 s on 32 vCPUs (AMD EPYC 9755).", "rev-vdW-DF2 single point of a molecule in our DFT code, with a search for lower electronic states (4 atoms): 10 s on 8 vCPUs (AMD EPYC).", "RPBE single point of a molecule in our DFT code, with a search for lower electronic states (4 atoms): 6 s on 8 vCPUs (AMD EPYC).", "HSE06-D3(BJ) single point of a molecule in our DFT code, with a search for lower electronic states (4 atoms): 11 s on 8 vCPUs (AMD EPYC).", "rev-vdW-DF2 single point in our DFT code, with a search for lower electronic states (111 atoms): 445 s on 16 vCPUs (Intel Xeon).", "RPBE single point in our DFT code, with a search for lower electronic states (111 atoms): 405 s on 16 vCPUs (Intel Xeon).", "HSE06-D3(BJ) single point in our DFT code, with a search for lower electronic states (111 atoms): 1,267 s on 32 vCPUs (Intel Xeon).", "rev-vdW-DF2 single points on 3 structures in our DFT code, with a search for lower electronic states (115 atoms): 1,202 s on 16 vCPUs (Intel Xeon).", "RPBE single points on 3 structures in our DFT code, with a search for lower electronic states (115 atoms): 909 s on 16 vCPUs (AMD EPYC).", "HSE06-D3(BJ) single points on 3 structures in our DFT code, with a search for lower electronic states (115 atoms): 323 s on one H100.", "r²SCAN+rVV10 force constants by finite differences in our DFT code, 4 runs (111 to 115 atoms): 2,338 to 6,832 s each on 16 vCPUs (AMD EPYC, Intel Xeon).", "r²SCAN+rVV10 force constants by finite differences in our DFT code (4 atoms): 40 s on 8 vCPUs (AMD EPYC)."]}